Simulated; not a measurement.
{"formula": "Fe3(PO4)2(OH)2", "space_group": "P2_1/c", "property": "magnetic ground state among collinear orders", "method": {"name": "r²SCAN+U (U = 2.5 eV on Fe)", "program": "dft", "known_error": "On oxides and halides with a U in our tests, it told rightly whether a magnet has a net moment or is an antiferromagnet in 158 of 184, missed measured ordered moments by 0.3 μB on average, and gave an order to 10 of 11 that really have none. Its competing phases and elements may have used one too. Put on one zero, their energies agreed within 0.13 meV per atom in nine of ten, but about one magnetic run in fifty ended in another state."}, "notes": ["The moments are spins alone, and a site's is that within a sphere whose radius is about 0.4 of its atom's shortest bond.", "A label such as Fe1 counts that element's sites, in the structure's order.", "In our tests on oxides, the gap in r²SCAN with a U missed measured ones by 0.5 eV on average, and was about as often too wide as too narrow."], "caution": "Some of these results are doubtful; see the notes after them.", "values": {"magnetic_order": "antiferromagnetic", "kind_of_order_is_decided_in_this_method": true, "net_moment_μB_per_formula_unit": 0.0, "site_moments_μB": {"Fe1": [3.51, -3.51], "Fe2": [3.98, -3.98], "O1": [0.07, -0.07], "O2": [0.08, -0.08], "O4": [0.08, -0.08], "O5": [0.08, -0.08]}, "list_of_orders": [{"order": "the ground state's order (spins opposed in none of the Fe1–Fe2 pairs at 2.83 Å, all at 3.66 Å, none of the Fe2–Fe2 pairs at 4.84 Å and all of the Fe1–Fe1 pairs at 5.35 Å)", "energy_meV_per_magnetic_atom": -41}, {"order": "spins opposed in none of the Fe1–Fe2 pairs at 2.83 Å, all at 3.66 Å, all of the Fe2–Fe2 pairs at 4.84 Å and all of the Fe1–Fe1 pairs at 5.35 Å", "energy_meV_per_magnetic_atom": -38}, {"order": "spins opposed in half of the Fe1–Fe2 pairs at 2.83 Å, half at 3.66 Å, all of the Fe2–Fe2 pairs at 4.84 Å and none of the Fe1–Fe1 pairs at 5.35 Å", "energy_meV_per_magnetic_atom": -22}, {"order": "parallel spins", "energy_meV_per_magnetic_atom": 0}, {"order": "spins opposed in all of the Fe1–Fe2 pairs at 2.83 Å, none at 3.66 Å, none of the Fe2–Fe2 pairs at 4.84 Å and all of the Fe1–Fe1 pairs at 5.35 Å", "energy_meV_per_magnetic_atom": 0.9}]}, "structure": {"cell": {"a": 7.226, "b": 7.6, "c": 7.52, "beta": 119.88}, "sites": [["Fe", "2a", 0, 0, 0], ["Fe", "4e", 0.2675, 0.2312, 0.4907], ["H", "4e", 0.3943, 0.0633, 0.2966], ["P", "4e", 0.2467, 0.6091, 0.2417], ["O", "4e", 0.0518, 0.7258, 0.1053], ["O", "4e", 0.1804, 0.0185, 0.8606], ["O", "4e", 0.2641, 0.1348, 0.2377], ["O", "4e", 0.3179, 0.5008, 0.1145], ["O", "4e", 0.4301, 0.7264, 0.3885]], "relaxed_in": "r²SCAN+U (U = 2.5 eV on Fe)", "starting_structure": "a measured one from the Crystallography Open Database"}, "ground_state": {"method": "r²SCAN+U", "program": "dft", "energy_above_hull_meV_per_atom": 0}, "notes_on_the_results": {"notes": ["By their coarse meshes of k-points, the list's energies can be several meV off.", "Spins are parallel out to 2.84 Å, and opposed in all of the Fe1–Fe2 pairs at 3.65 Å and in all of the Fe2–Fe2 pairs at 3.77 Å. The spins form alternating (001) layers, 3.3 Å apart.", "This is the lowest state found from 19 collinear starts. The list's distances and energies, per Fe, are from rougher runs with fewer k-points, on the structure relaxed from parallel spins. With the two compared states relaxed and with the full k-points, this state lies 42 meV per Fe below parallel spins. The list leaves out further states, from −22 up.", "The electrons with a U may settle in several states, and this is the lowest that a search found in this cell."]}}